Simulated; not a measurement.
{"formula": "Yb3Si5", "space_group": "P-62m", "property": "optical response and colour of a metal", "method": {"name": "r²SCAN", "program": "dft", "known_error": "In our tests on 21 metals, its reflectance near 633 nm missed the measured one by 4 percentage points in the median, but by 19 to 28 in copper, TiN and AuAl₂, and in an earlier test by 38 in VN."}, "notes": ["The spectrum is that of independent particles, without local fields or spin–orbit coupling. The free electrons' damping isn't calculated, but taken as 0.1 eV. The transitions between bands are smeared by 0.1 eV, and their lifetimes, which would smooth peaks and dips, are left out.", "A reflectance is a flat surface's at normal incidence, and the colour is that of its mirror reflection in daylight. They and ε are means over polarisations. The film is free-standing and has that mean ε, and the sunlight is AM1.5G. The sphere is far smaller than the wavelength, and a value for a range is a mean over photon energy. The dip is the lowest clear local minimum from 390 to 750 nm, and its place is only rough.", "Correlation, which makes the electrons of a narrow f band heavier, is left out, so the real plasma energies are probably lower. r²SCAN misplaces the f levels of Yb, so the transitions from or to them are unreliable.", "The lowest plasmon is taken as the first energy at which ε₁ rises through zero with an ε₂ under 2, or under 5 if that zero is sharp. The strongest peak of energy loss can lie far higher. Over 8 eV ε₁ often grazes zero, so the plasmon can be many eV wide, and another zero could have counted. Its energy hasn't been tested against measurement.", "The remaining notes are on the crystal's structure and ground state.", "r²SCAN binds trivalent Yb too weakly, by about 0.6 eV for each Yb atom beyond its usual error, and divalent YbCl₂ by 0.4, in our tests against measurement. It also puts Yb's filled 4f levels too high, which narrows the gap of a compound of divalent Yb or closes it."], "caution": "The crystal's structure or ground state is in some doubt; see the notes after the results.", "structure": {"cell": {"a": 6.658, "c": 4.12}, "sites": [["Yb", "3f", 0.3525, 0, 0], ["Si", "2d", "1/3", "2/3", 0.5], ["Si", "3g", 0.7112, 0, 0.5]], "relaxed_in": "r²SCAN", "starting_structure": "a calculated one from the Materials Project"}, "values": {"unscreened_plasma_energy_of_free_electrons_eV": 2.84, "least_unscreened_plasma_energy_over_polarisations_eV": 2.64, "polarisation_of_plasmon_and_onset": "along c", "lowest_plasmon_eV": 16.26, "interband_onset_eV": null, "reflectance_percent": {"450 nm": 53, "550 nm": 50, "633 nm": 48, "650 nm": 48}, "permittivity_at_633_nm": {"ε1": 5.4, "ε2": 18}, "dip_in_reflectance": {"wavelength_nm": 610, "reflectance_percent": 47}, "interband_ε2": {"0.5 eV": 44, "0.75 eV": 42, "1 eV": 22, "1.25 eV": 19, "1.5 eV": 22, "2 eV": 17, "3 eV": 16, "5 eV": 9.9}, "colour_CIELAB": {"L*": 76, "a*": -2, "b*": -3, "C*": 4}, "sunlight_absorbed_by_an_opaque_piece_percent": 47, "daylight_through_a_10_nm_film_percent": 22, "width_of_hyperbolic_range_eV": 0.0, "absorption_of_a_small_sphere_in_water_um2_per_um3": {"400 to 700 nm": 14, "700 to 1350 nm": 6.1}, "mean_interband_ε2_from_800_to_2500_nm": 28}, "ground_state": {"method": "r²SCAN", "program": "dft", "energy_above_hull_meV_per_atom": 10, "magnetic_order": "none"}, "notes_on_the_results": {"notes": ["The free electrons' plasma energy is 2.84 eV (2.6 across c and 3.2 along c). The plasmon is given for light polarised along c, where the crystal conducts best. That polarisation's ε₁ first rises through zero at 1.25 eV, but with an ε₂ of 11 that is too damped to count as a plasmon. The lowest zero that is sharp, or has little loss, is the plasmon at 16.26 eV.", "For light polarised along c, the ε₂ of the transitions between bands is already over 1 at 0.3 eV, the lowest energy that is looked at, so no onset is given. A clear window, in which it stays under 1 just above the plasmon, is looked for only where the plasmon lies under 5 eV.", "At 633 nm, depending on the polarisation, it reflects 48% across c and 46% along c, a contrast of 2 points.", "The absorption of a small sphere of it in water has no strong, clear peak between 0.5 and 5 eV, but rises to 55 μm² per μm³ by 5 eV. The sphere's plasmon needs ε₁ near −3.5 and a small ε₂.", "From 2.98 eV to 5.11 eV, ε₁ is negative for one polarisation and positive for another, and that is the widest of several such stretches. But to count as hyperbolic it has to be larger in size than ε₂ in both, and no such range is 0.05 eV wide. Within that stretch it comes nearest at 4.84 eV, where ε is −4.5 + 9.0i across c and 5.5 + 11i along c.", "The remaining notes are on the crystal's structure and ground state.", "Spin–orbit coupling takes the ground state's density of states at the Fermi level from 0.86 to 2.41 per eV per atom. So large a change may come from a sharp peak, and is then unreliable."]}, "run_times": {"this_property": ["r²SCAN single point with independent-particle optics (8 atoms, 539 k-points, 61 empty bands): 15 min on 4 vCPUs (AMD EPYC)."]}}